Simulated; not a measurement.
{"formula": "Li3RhH4", "space_group": "Cmcm", "property": "Seebeck coefficient against doping and temperature", "of": {"carriers": "holes"}, "method": {"name": "Boltzmann equation at a constant relaxation time, on HSE06's bands with spin–orbit coupling, as our own script fitted them to its levels and r²SCAN's", "program": "The DFT code and BoltzTraP2 26.3.1", "known_error": "In our tests on 16 doped crystals with gaps under 1 eV in r²SCAN, it missed 66 measured coefficients by 20 μV/K in the median, and nine in ten by under 70. Our checks add no k-points between the lines that a note describes, so a value can occasionally be off by several times what they show, above all where many bands cross near an edge, as in a supercell."}, "notes": ["Each mass is that of one parabolic band with as many holes and the same conductivity or Seebeck coefficient. Those are of the holes alone, and count the undoped crystal's own among them.", "While one sign of carrier conducts, the coefficient depends on how the relaxation time changes with energy, and not on its length. The second set of values has scattering in proportion to the density of states, which in doped crystals missed measurements by more, nearly always falling short, and sometimes had the wrong sign.", "The highest power factor is sought among the dopings of 10¹⁷ to 10²¹ per cm³ that give the coefficient the carriers' own sign, and leave the Fermi level within 0.5 eV of the gap.", "Doping only moves the Fermi level in the static crystal's bands, which is crude at 10²¹ per cm³. Phonon drag and polarons are left out, and whether the crystal can be so doped or so heated isn't calculated."], "caution": "Some of these results are doubtful; see the notes after them.", "values": {"net_doping_per_cm3": [1e+18, 1e+19, 1e+20, 1e+21], "seebeck_coefficient_microvolt_per_K": {"300 K": [678, 480, 283, 95], "600 K": [732, 534, 335, 132], "900 K": [406, 549, 357, 151]}, "seebeck_coefficient_with_scattering_by_density_of_states_microvolt_per_K": {"300 K": [674, 476, 282, 110], "600 K": [747, 552, 354, 157], "900 K": [-70, 550, 380, 176]}, "seebeck_coefficient_by_axis_microvolt_per_K": {"a": {"300 K": [678, 480, 283, 95], "600 K": [732, 534, 335, 132], "900 K": [446, 550, 357, 152]}, "b": {"300 K": [null, null, null, null], "600 K": [null, null, null, null], "900 K": [-431, null, null, null]}, "c": {"300 K": [null, null, null, null], "600 K": [null, null, null, null], "900 K": [-200, null, null, null]}}, "conductivity_over_relaxation_time_1e18_per_ohm_m_s": {"300 K": [0.057, 0.57, 5.7, 56], "600 K": [0.056, 0.56, 5.6, 56], "900 K": [0.086, 0.55, 5.5, 54]}, "conductivity_over_relaxation_time_by_axis_1e18_per_ohm_m_s": {"a": {"300 K": [0.17, 1.7, 17, 170], "600 K": [0.17, 1.7, 16, 160], "900 K": [0.25, 1.6, 16, 160]}, "b": {"300 K": [null, null, null, null], "600 K": [null, null, null, null], "900 K": [0.0076, null, null, null]}, "c": {"300 K": [null, null, null, null], "600 K": [null, null, null, null], "900 K": [0.0055, null, null, null]}}, "undoped_seebeck_coefficient_microvolt_per_K": {"600 K": -160, "900 K": -93}, "undoped_seebeck_coefficient_with_scattering_by_density_of_states_microvolt_per_K": {"600 K": -729, "900 K": -435}, "undoped_seebeck_coefficient_by_axis_microvolt_per_K": {"a": {"600 K": -71, "900 K": -35}, "b": {"600 K": -862, "900 K": -598}, "c": {"600 K": -740, "900 K": -531}}, "undoped_conductivity_over_relaxation_time_1e18_per_ohm_m_s": {"600 K": 0.0017, "900 K": 0.073}, "undoped_conductivity_over_relaxation_time_by_axis_1e18_per_ohm_m_s": {"a": {"600 K": 0.0046, "900 K": 0.2}, "b": {"600 K": 0.00039, "900 K": 0.015}, "c": {"600 K": 0.00023, "900 K": 0.0089}}, "undoped_carriers_of_each_sign_per_cm3": {"600 K": 1.2e+16, "900 K": 5.3e+17}, "fermi_level_below_the_valence_band_top_eV": {"300 K": [-0.15, -0.09, -0.02, 0.07], "600 K": [-0.33, -0.21, -0.09, 0.06], "900 K": [-0.52, -0.35, -0.17, 0.05]}, "conductivity_mass_in_electron_masses": {"300 K": [0.49, 0.49, 0.5, 0.5], "600 K": [0.5, 0.5, 0.5, 0.51], "900 K": [0.51, 0.51, 0.52, 0.52]}, "seebeck_mass_in_electron_masses": {"300 K": [4.2, 4.2, 4.1, 3.4], "600 K": [3.2, 3.2, 3.1, 2.6], "900 K": [2.5, 2.5, 2.5, 2.1]}, "highest_power_factor_over_relaxation_time_1e10_W_per_m_K2_s": {"300 K": 63, "600 K": 110, "900 K": 130}, "doping_at_that_power_factor_per_cm3": {"300 K": 4e+20, "600 K": 6e+20, "900 K": 7e+20}, "seebeck_coefficient_at_that_power_factor_microvolt_per_K": {"300 K": 162, "600 K": 178, "900 K": 187}, "gap_of_these_bands_eV": 1.0}, "structure": {"cell": {"a": 3.743, "b": 8.901, "c": 8.793}, "sites": [["Li", "4c", 0, 0.0099, 0.25], ["Li", "8f", 0, 0.3373, 0.0699], ["Rh", "4c", 0, 0.7015, 0.25], ["H", "8f", 0, 0.1691, 0.6132], ["H", "8f", 0, 0.4362, 0.6232]], "relaxed_in": "r²SCAN", "starting_structure": "a calculated one from the Materials Project"}, "ground_state": {"method": "r²SCAN", "program": "dft", "energy_above_hull_meV_per_atom": 0, "magnetic_order": "none"}, "notes_on_the_results": {"notes": ["The bands are r²SCAN's, corrected by a fit to HSE06's own levels at 50 k-points. Near the edges the fit misses a point that is left out of it by about 2 meV, on average.", "The bands have a gap of 1.00 eV, against a gap of 0.53 eV in r²SCAN with spin–orbit coupling.", "Within 0.3 eV of their top, the valence bands have maxima at a point near k = (0.5, 0.02, 0) (2 valleys) and at the zone-boundary point k = (0.5, 0.5, 0.5) (one valley, 0.04 eV lower). Here k is in the reciprocal axes of the conventional cell. Valleys with a barrier of under 15 meV between them count as one. Where two bands cross, the interpolation can make the crossing look like a valley.", "The sums count the calculated bands' states within 1.2 eV of the band edges, with BoltzTraP2's limit on the Fermi function's argument (fd._FD_XMAX) set to 60. For the second set, our script finds the mean squared velocity at each energy in bins of 0.005 meV, on up to eight randomly shifted k-meshes.", "BoltzTraP2 interpolated the bands from 518 k-points that symmetry leaves distinct, and misses further points near the edges by about 2 meV. The crystal's lattice planes lie up to 8.8 Å apart, so each k-point near a band edge was put on a line of 16 across the zone, at right angles to those planes. As a check, the sums were repeated with lines of half as many, and with a Fourier series that is smoother from one line to the next, each time with other random shifts. That changes the given tables of Seebeck coefficients and conductivities by 2% or less, with a coefficient's size taken as at least 86 μV/K and at most 500. The values along an axis are null wherever it conducts under 2% as well as the best, since the fit's errors of a few meV can exceed the bands' own dispersion along it.", "The undoped crystal's own electrons and holes change the coefficient by 10 μV/K or more up to 10¹⁸ per cm³ at 900 K, and the second set's often at heavier doping and lower temperature too. Those values hang on the gap, and on giving electrons and holes the same relaxation time.", "The undoped values hang on the gap, and the coefficient above all on the assumption that electrons and holes have the same relaxation time. At 600 K they hold only for a perfect crystal, since a real one's defects can outnumber so few carriers. At 300 K so few carriers cross the gap that they aren't given.", "The values without an axis are for grains of all orientations side by side. It can conduct under 5% as well along b and along c as it does at best, so the coefficient there is of little use, and a few carriers of the other sign can set it.", "The remaining notes are on the crystal's structure and ground state.", "At its size, the gap in r²SCAN is typically 20 to 40% too narrow, by our tests, and can be under half the real one."]}, "run_times": {"this_property": ["r²SCAN+SOC single point with band energies, 8 runs (16 atoms, 144 k-points): from 7 s (bands at 4 k-points) to 19 s (bands at 131 k-points) on 16 vCPUs (AMD EPYC), summing to 1.8 min.", "Gaussian-process model of a hybrid's correction to the bands, 3 runs: 2 s each on 4 vCPUs (AMD EPYC), summing to 6 s.", "HSE06+SOC single point with band energies, 2 runs (16 atoms, 81 k-points, light settings): 54 s (bands at 12 k-points) and 83 s (bands at 18 k-points) on 16 vCPUs (AMD EPYC).", "r²SCAN+SOC single point with band energies (16 atoms, 144 k-points, bands at 126 k-points): 26 s on 16 vCPUs (Intel Xeon).", "BoltzTraP2, band interpolation and Boltzmann transport, 3 runs (16 atoms, 4 bands): from 9 s to 13 s (both of those: 518 irreducible k-points) on 4 vCPUs (AMD EPYC), summing to 34 s.", "BoltzTraP2, band interpolation and search for valleys (16 atoms, 4 bands, 398 irreducible k-points): 6 s on 4 vCPUs (AMD EPYC).", "Together these used 76 vCPU-minutes."]}}